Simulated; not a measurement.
{"formula": "RbHg2I", "space_group": "Cmcm", "property": "effective masses", "method": {"name": "r²SCAN+rVV10 without spin–orbit coupling or phonons, as the bare bands' conductivity masses, averaged over each edge's carriers at 300 K", "program": "The DFT code and BoltzTraP2 26.3.1", "known_error": "In our tests against HSE06 with spin–orbit coupling, r²SCAN's mean masses were 8% off for the electrons of 12 semiconductors and 13% off for the holes of nine, which were mostly too light."}, "notes": ["A carrier's mass is the harmonic mean over directions.", "The distance to the next band is the least at one k-point, among the states within 0.1 eV of the edge.", "Spin–orbit coupling on its heavy atoms can change the masses markedly.", "Coordinates of k are in the reciprocal axes of the conventional cell.", "The remaining notes are on the crystal's structure and ground state.", "The gap in r²SCAN+rVV10 is typically 20 to 30% too narrow, by our tests.", "With spin–orbit coupling a gap in r²SCAN+rVV10 is usually too narrow, so it needn't be nearer the real one than the gap without."], "caution": "Some of these results are doubtful; see the notes after them.", "structure": {"cell": {"a": 5.048, "b": 23.417, "c": 5.051}, "sites": [["Rb", "4c", 0, 0.1706, 0.25], ["Hg", "4c", 0, 0.5447, 0.25], ["Hg", "4c", 0, 0.9544, 0.25], ["I", "4c", 0, 0.3258, 0.25]], "relaxed_in": "r²SCAN+rVV10", "starting_structure": "a calculated one from the Alexandria database"}, "values": {"electron_mass_mₑ": 0.51, "electron_masses_by_direction_mₑ": {"along c": 0.31, "along a": 0.38, "along b": 10}, "electron_density_of_states_mass_mₑ": 1.7, "effective_density_of_conduction_states_at_300_K_per_cm3": 5.7e+19, "conduction_bottom_at": "near k = (0.52, 0.1, 0.37)", "distance_to_the_next_conduction_band_eV": 0.4, "hole_mass_mₑ": 0.4, "hole_masses_by_direction_mₑ": {"along a": 0.26, "along c": 0.27, "along b": 25}, "hole_density_of_states_mass_mₑ": 2.9, "effective_density_of_valence_states_at_300_K_per_cm3": 1.2e+20, "valence_top_at": "Γ", "distance_to_the_next_valence_band_eV": 0.0}, "ground_state": {"method": "r²SCAN+rVV10", "program": "dft", "energy_above_hull_meV_per_atom": 90, "magnetic_order": "none"}, "notes_on_the_results": {"notes": ["A check of the slopes at some points suggests that the interpolation makes the holes about 8% too heavy.", "The remaining notes are on the crystal's structure and ground state.", "The crystal's relaxation began in space group P2_1/m with 8 atoms in the primitive cell, and ended within 0.03 Å of the higher symmetry of space group Cmcm.", "The crystal's strongest bonds, judged by their lengths, formed layers before its relaxation, and now form a three-dimensional network."]}, "run_times": {"this_property": ["r²SCAN+rVV10 single point with band energies, 6 runs (8 atoms, 40 k-points): from 4 s (bands at 55 k-points) to 14 s (bands at 320 k-points) on 16 vCPUs, summing to 51 s.", "r²SCAN+rVV10 single point with band energies (8 atoms, 40 k-points, bands at 2 k-points): 14 s on 4 vCPUs (Intel Xeon).", "BoltzTraP2, band interpolation and Boltzmann transport (8 atoms, 5 bands, 779 irreducible k-points): 25 s on 4 vCPUs (AMD EPYC).", "Together these used 16 vCPU-minutes."]}}